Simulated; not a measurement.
{"formula": "CaEu2(BO3)2", "space_group": "C2/m", "property": "orbital make-up of the electronic states", "method": {"name": "r²SCAN, with Löwdin's projections of the states", "program": "our DFT code", "known_error": "In our tests on 61 crystals, our DFT code and VASP agreed within 0.05 eV on a centre and 1 point on a share nine times in ten, but another choice of orbitals often changes a share by 10 to 60% of itself, and typically moves a centre by 0.1 eV, or by 0.3 for an early metal's d and 0.7 for a metal's p."}, "notes": ["Our DFT code projects the states on free atoms' orbitals, made orthogonal by Löwdin's method, and our own script averages over energy, so counts and shares are approximate.", "A shell's centre is the mean energy of the middle 80% of its filled states, over all its element's atoms, and its marks are the means around their 10% and 90% points. Its count includes its share of the bonds, so a formally empty shell has one too.", "What a shell has below the lowest energy that is counted, as in the 2s bands of N, O and F, is left out, so its count can be short.", "Energies are from the valence-band top, and states are counted down to −12 eV. A shell may have gaps between its marks, so its centre is a mean and needn't be a level. Weight in a distant band can pull a mark far out, and the centre too.", "The shares of the highest filled and the lowest empty state are means over any states that are degenerate with them. Those within 0.3 eV can differ, since a flatter band nearby can outweigh that state.", "The rest of the states lies in shells that aren't named, such as most elements' outer s, or in no orbital, as between the atoms. Most metals' empty p shells aren't projected on, so their neighbours' counts and shares take in part of that weight.", "The empty d shell of Ca is projected on for the shares, and not for the counts.", "The d shells of Ca and Eu are wide enough to take in part of the neighbours' states, so their weight in the filled states can be too high.", "These states are calculated without spin–orbit coupling, which would split Eu 4f.", "The remaining notes are on the crystal's structure and ground state.", "r²SCAN can make the volume of a compound of divalent Eu 5% too small.", "r²SCAN puts europium's filled 4f states too high, so the real gap may be much wider than r²SCAN's.", "r²SCAN can choose the wrong magnetic order, or give one to a crystal that really has none."], "caution": "The crystal's structure or ground state is in some doubt; see the notes after the results.", "structure": {"cell": {"a": 9.27, "b": 5.271, "c": 6.434, "beta": 119.54}, "sites": [["Ca", "2a", 0, 0, 0], ["Eu", "4i", 0.2048, 0, 0.6818], ["B", "4i", 0.4524, 0, 0.2525], ["O", "4i", 0.2831, 0, 0.1489], ["O", "8j", 0.0409, 0.2747, 0.3017]], "relaxed_in": "r²SCAN", "starting_structure": "a calculated one, made by putting other elements into a structure from the Materials Project or the Crystallography Open Database and relaxing it with the learned potential PET-OMat"}, "values": {"filled_shells": {"Eu 5d": {"electrons_per_atom": 0.8, "centre_eV": -6.45, "lower_mark_eV": -8.9, "upper_mark_eV": -3.7}, "Eu 4f": {"electrons_per_atom": 7.0, "centre_eV": -0.2, "lower_mark_eV": -0.3, "upper_mark_eV": -0.1}, "B 2p": {"electrons_per_atom": 1.0, "centre_eV": -8.13, "lower_mark_eV": -8.7, "upper_mark_eV": -7.0}, "O 2p": {"electrons_per_atom": 4.9, "centre_eV": -6.41, "lower_mark_eV": -9.0, "upper_mark_eV": -4.6}}, "shares_within_0.3_eV_of_the_valence_band_top_percent": {"Eu 4f": 98, "O 2p": 1}, "shares_within_0.3_eV_of_the_conduction_band_bottom_percent": {"Eu 5d": 45, "Eu 4f": 18, "Ca 3d": 8, "O 2p": 7, "B 2p": 3, "the rest": 19}, "shares_of_the_highest_filled_state_percent": {"Eu 4f": 95, "O 2p": 5}, "shares_of_the_lowest_empty_state_percent": {"Eu 5d": 40, "Eu 4f": 27, "Ca 3d": 7, "O 2p": 5, "B 2p": 2, "the rest": 19}, "other_spins_edge_below_the_valence_band_top_eV": 4.06, "other_spins_edge_above_the_conduction_band_bottom_eV": 0.45, "top_and_bottom_have_opposite_spins": false}, "ground_state": {"method": "r²SCAN", "program": "our DFT code", "energy_above_hull_meV_per_atom": 18, "magnetic_order": "ferromagnetic"}, "notes_on_the_results": {"notes": ["The remaining notes are on the crystal's structure and ground state.", "Going by its formulas, the lowest mixture of competing phases holds more trivalent Eu than the crystal does. r²SCAN binds that ion too weakly, and so puts the crystal too low against that mixture."]}, "run_times": {"this_property": ["Our DFT code, r²SCAN single point with density of states, 2 runs (11 atoms, 7×7×7 k-mesh, 13×13×13 k-mesh for the density of states, spin-polarised): 2.1 to 2.6 min each on 16 vCPUs (Intel Xeon).", "Of these, the runs added for the analysis of the shells (methods run: r²SCAN) used 42 vCPU-minutes.", "Of these, the runs added for the analysis of the band edges (methods run: r²SCAN) used 33 vCPU-minutes.", "A calculation may also rest on runs that weren't added for it."]}}